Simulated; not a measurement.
{"formula": "La2RhPt4Ga3", "space_group": "P-4m2", "property": "plasma frequency and Fermi velocity", "method": {"name": "r²SCAN", "program": "The DFT code and BoltzTraP2 26.3.1", "known_error": "In our tests on 28 metals, its plasma frequencies missed the measured ones by 13% in the median and were mostly too high, most of all in the magnets Fe and FeSn, at 1.7 and 2.6 times the measured."}, "notes": ["BoltzTraP2 interpolated the bands from 115 irreducible k-points. The sums over the Fermi surface are at 300 K, without spin–orbit coupling. The plasma frequency is Drude's, unscreened. All electrons are taken to have one mean free path λ, which isn't calculated. Correlations that make electrons heavier are left out."], "structure": {"cell": {"a": 4.133, "c": 11.251}, "sites": [["La", "2g", 0, 0.5, 0.2422], ["Rh", "1a", 0, 0, 0], ["Pt", "1c", 0.5, 0.5, 0.5], ["Pt", "1d", 0, 0, 0.5], ["Pt", "2g", 0, 0.5, 0.85], ["Ga", "1b", 0.5, 0.5, 0], ["Ga", "2g", 0, 0.5, 0.6288]], "relaxed_in": "r²SCAN", "starting_structure": "a calculated one from the Alexandria database"}, "values": {"plasma_frequency_eV": 2.95, "rms_fermi_velocity_1e5_m_per_s": 3.02, "resistivity_times_mean_free_path_1e-16_ohm_m2": 18.7, "lowest_plasma_frequency_eV": 2.51, "highest_plasma_frequency_eV": 3.15, "resistivity_times_mean_free_path_along_best_axis_1e-16_ohm_m2": 16.8, "resistivity_times_mean_free_path_along_worst_axis_1e-16_ohm_m2": 24.5}, "ground_state": {"method": "r²SCAN", "program": "dft", "energy_above_hull_meV_per_atom": 81, "magnetic_order": "none"}, "notes_on_the_results": {"notes": ["The plasma frequency is 3.15 eV in the ab plane and 2.51 along c, with a root mean square of 2.95. On their own k-mesh, these sums have 0.70 states per eV and atom at the Fermi level.", "The resistivity times λ is 16.8 × 10⁻¹⁶ Ω m² in the ab plane and 24.5 along c, with a harmonic mean of 18.7."]}, "run_times": {"this_property": ["r²SCAN single point with band energies (10 atoms, 256 k-points, bands at 50 k-points): 23 s on 4 vCPUs (Intel Xeon).", "r²SCAN single point with band energies, 2 runs (10 atoms, 256 k-points): 13 s (bands at 115 k-points) and 92 s (bands at 320 k-points) on 16 vCPUs.", "BoltzTraP2, band interpolation and Boltzmann transport, 2 runs (10 atoms, 10 bands): 3 s (115 irreducible k-points) and 4 s (50 irreducible k-points) on 4 vCPUs.", "Together these used 30 vCPU-minutes."]}}